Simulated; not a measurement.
{"material": "amorphous La₀.₆Al₀.₄O₁.₅ on GaAs", "family": "amorphous insulators on silicon, germanium and other cubic channels", "design": {"channel": "GaAs", "host": "La", "guest": "Al", "share": 0.4, "nitrogen": 0}, "what": "one periodic stack of amorphous La₀.₆Al₀.₄O₁.₅ and GaAs(001), with two interfaces", "formula": "Al20Ga48La30As40O87", "method": "A stack is periodic, with two abrupt interfaces on GaAs(001), and has no native oxide, interlayer, hydrogen or fixed charge. Both of the channel's faces end in Ga. The insulator has just enough extra anions to take the electrons of the faces' cut bonds. The insulator was melted and quenched between the faces by the learned potential PET-MAD, with every mass set to 25 u, under restraints that keep the channel whole, its back bonds free of anions, the anions apart and the film unpolarised. Then r²SCAN relaxed it for up to about eight steps at one k-point, with the channel's inner planes held, and lined up the two sides by the potentials at their atoms. The insulator's edges are medians over 6 cells of the glass alone, which PET-MAD quenched and r²SCAN relaxed. They are from PBE0 with 1/ε∞ of exact exchange, in one snapshot of PET-MAD's zero-point and 300 K vibrations. The channel's edges are HSE06's at r²SCAN's lattice, with the valence edge raised as spin–orbit coupling raises r²SCAN's. The code is our DFT code, but for the channel's lattice and spin–orbit shift and the glass's ε∞, which are VASP's.", "check_against_measurements": {"summary": "This method failed its check, against internal photoemission from one group on 12 channels and photoemission from seven groups on silicon. Between channels, a change in the insulator's conduction edge over the channel's valence edge was 0.68 eV off (root mean square), where 0.5 was allowed and predicting no change gives 0.70. A change of insulator was 0.69 eV off for electrons, against 0.64, and 0.87 for holes, against 0.92. Without silica, both were about twice as far off as predicting no change. Against internal photoemission, the conduction edges of insulators other than silica lay 0.5 eV too low on silicon, on average, and 0.5 eV too high on germanium. Barriers for holes were 0.7 eV too high on average, and Al₂O₃'s and HfO₂'s on silicon 0.9 to 2.3 eV too high. Nine of the alloy channels weren't compared, SiGe among them. The channel's gap, which the barrier for electrons subtracts, is unchecked, as are the density, the permittivity and the bonds.", "properties": {}}, "caveats": ["The potential feels no long-range field, and it sets where the ions near the interface end up, and so the interface's dipole. Melting eight pairs again in r²SCAN moved their mean barriers by up to 0.7 eV, and the standard errors leave that out.", "A stack has a gap if r²SCAN gives it over 0.3 eV at its one k-point. The others are averaged in, and the mean is unsound if they are the majority.", "By our own rule, a cell is partly crystallised if its cations' strongest Bragg peak is over half a perfect crystal's. Glassy ones have 0.15 to 0.4 of it, and some lie between.", "The hybrid's gaps of these glasses can miss those of real films by about 2 eV either way. Silica's is 9.9 eV against a measured 8.9 (Afanas'ev and Stesmans, 2000)."], "against_photoemission": "This very pair wasn't compared. In the check's AlLaO₃ on GaAs, the insulator's conduction edge over the channel's valence edge is 0.48 eV above one group's measured value, and the barrier for holes is 0.13 eV below what follows from that group's gap of the insulator. This design may miss by another amount.", "this_stack": {"electron_barrier_ev": 1.835, "hole_barrier_ev": 2.899, "r2scan_gap_at_one_k_point_ev": 1.912}, "mean_of_all_stacks": {"electron_barrier_ev": 2.016, "hole_barrier_ev": 2.72, "percent_with_a_gap": 100.0}, "partly_crystallised": false, "strongest_bragg_peak_of_the_cations": 0.152, "mean_atom_of_the_channel_faces": {"bonds_to_insulator_anions": 2.0, "bonds_to_insulator_cations": 0.062, "bonds_along_the_face": 0.0, "share_with_under_four_bonds": 0.0}, "largest_force_left_ev_angstrom": 0.066, "quench_ps": 13.8, "structure_from_learned_potential": {"lattice_angstrom": [[11.336, 0.0, 0.0], [0.0, 11.336, 0.0], [0.0, 0.0, 32.389]], "sites_fractional": [["Ga", 0.988, 0.9635, 0.4438], ["Ga", 0.2522, 0.2634, 0.4365], ["Ga", 0.0062, 0.4953, 0.4433], ["Ga", 0.2817, 0.7657, 0.4384], ["Ga", 0.4944, 0.9884, 0.4378], ["Ga", 0.7921, 0.289, 0.437], ["Ga", 0.4795, 0.4736, 0.4359], ["Ga", 0.7621, 0.7655, 0.4355], ["As", 0.125, 0.3818, 0.3934], ["As", 0.3753, 0.1266, 0.396], ["As", 0.1292, 0.8693, 0.3975], ["As", 0.3802, 0.623, 0.3945], ["As", 0.63, 0.3716, 0.3936], ["As", 0.8898, 0.1266, 0.3988], ["As", 0.6239, 0.8747, 0.3927], ["As", 0.8833, 0.6254, 0.3972], ["Ga", 0.0026, 0.2517, 0.3506], ["Ga", 0.2495, 0.0022, 0.3517], ["Ga", 0.001, 0.7491, 0.351], ["Ga", 0.2505, 0.5024, 0.3498], ["Ga", 0.501, 0.2481, 0.35], ["Ga", 0.7544, 0.0056, 0.352], ["Ga", 0.5019, 0.7499, 0.3494], ["Ga", 0.7533, 0.5041, 0.3511], ["As", 0.125, 0.125, 0.3063], ["As", 0.375, 0.375, 0.3063], ["As", 0.125, 0.625, 0.3063], ["As", 0.375, 0.875, 0.3063], ["As", 0.625, 0.125, 0.3063], ["As", 0.875, 0.375, 0.3063], ["As", 0.625, 0.625, 0.3063], ["As", 0.875, 0.875, 0.3063], ["Ga", 0.0, 0.0, 0.2625], ["Ga", 0.25, 0.25, 0.2625], ["Ga", 0.0, 0.5, 0.2625], ["Ga", 0.25, 0.75, 0.2625], ["Ga", 0.5, 0.0, 0.2625], ["Ga", 0.75, 0.25, 0.2625], ["Ga", 0.5, 0.5, 0.2625], ["Ga", 0.75, 0.75, 0.2625], ["As", 0.125, 0.375, 0.2188], ["As", 0.375, 0.125, 0.2188], ["As", 0.125, 0.875, 0.2188], ["As", 0.375, 0.625, 0.2188], ["As", 0.625, 0.375, 0.2188], ["As", 0.875, 0.125, 0.2188], ["As", 0.625, 0.875, 0.2188], ["As", 0.875, 0.625, 0.2188], ["Ga", 0.0, 0.25, 0.175], ["Ga", 0.25, 0.0, 0.175], ["Ga", 0.0, 0.75, 0.175], ["Ga", 0.25, 0.5, 0.175], ["Ga", 0.5, 0.25, 0.175], ["Ga", 0.75, 0.0, 0.175], ["Ga", 0.5, 0.75, 0.175], ["Ga", 0.75, 0.5, 0.175], ["As", 0.125, 0.125, 0.1313], ["As", 0.375, 0.375, 0.1313], ["As", 0.125, 0.625, 0.1313], ["As", 0.375, 0.875, 0.1313], ["As", 0.625, 0.125, 0.1313], ["As", 0.875, 0.375, 0.1313], ["As", 0.625, 0.625, 0.1313], ["As", 0.875, 0.875, 0.1313], ["Ga", 0.9997, 0.0011, 0.0862], ["Ga", 0.2521, 0.2465, 0.0871], ["Ga", 0.0026, 0.4976, 0.0863], ["Ga", 0.255, 0.7463, 0.0882], ["Ga", 0.5027, 0.9976, 0.0874], ["Ga", 0.7551, 0.2441, 0.0875], ["Ga", 0.5029, 0.4988, 0.0876], ["Ga", 0.7494, 0.7509, 0.0865], ["As", 0.1286, 0.3677, 0.0424], ["As", 0.3778, 0.1199, 0.0429], ["As", 0.133, 0.8745, 0.0453], ["As", 0.3872, 0.6291, 0.0435], ["As", 0.6257, 0.3658, 0.0444], ["As", 0.8762, 0.1244, 0.0393], ["As", 0.6288, 0.8793, 0.0416], ["As", 0.8763, 0.6277, 0.0415], ["Ga", 0.9923, 0.2601, 0.9952], ["Ga", 0.2757, 0.9726, 0.0002], ["Ga", 0.0328, 0.7362, 0.0014], ["Ga", 0.248, 0.5119, 0.0054], ["Ga", 0.5184, 0.2254, 0.9997], ["Ga", 0.7312, 0.019, 0.9944], ["Ga", 0.4933, 0.7701, 0.9967], ["Ga", 0.7731, 0.4685, 0.0048], ["La", 0.2257, 0.4071, 0.5235], ["La", 0.675, 0.4149, 0.828], ["La", 0.2267, 0.065, 0.8055], ["O", 0.0091, 0.9816, 0.5909], ["La", 0.01, 0.9959, 0.9226], ["O", 0.4289, 0.5049, 0.571], ["O", 0.5079, 0.7877, 0.5498], ["O", 0.5621, 0.0538, 0.4845], ["O", 0.1966, 0.3058, 0.6895], ["La", 0.88, 0.2117, 0.746], ["O", 0.2668, 0.422, 0.6241], ["O", 0.896, 0.3833, 0.9763], ["O", 0.3966, 0.9911, 0.7756], ["O", 0.1871, 0.5883, 0.5655], ["O", 0.4868, 0.3644, 0.6436], ["O", 0.998, 0.7387, 0.7331], ["O", 0.9935, 0.931, 0.6761], ["O", 0.9722, 0.2527, 0.8109], ["O", 0.1324, 0.6155, 0.9867], ["O", 0.2393, 0.6732, 0.7214], ["O", 0.0915, 0.5348, 0.4904], ["Al", 0.2898, 0.312, 0.7339], ["La", 0.1099, 0.416, 0.812], ["Al", 0.9163, 0.9156, 0.6285], ["O", 0.4598, 0.6731, 0.7425], ["Al", 0.4997, 0.3732, 0.5891], ["O", 0.6209, 0.8321, 0.8482], ["La", 0.5052, 0.6296, 0.667], ["O", 0.7907, 0.9446, 0.9487], ["O", 0.3932, 0.2273, 0.7046], ["La", 0.5898, 0.6072, 0.5372], ["La", 0.1482, 0.0876, 0.6753], ["O", 0.337, 0.672, 0.6303], ["O", 0.1348, 0.9751, 0.7445], ["O", 0.2811, 0.5909, 0.8052], ["O", 0.9167, 0.5423, 0.8208], ["O", 0.0531, 0.5916, 0.6634], ["O", 0.841, 0.3344, 0.8863], ["O", 0.8565, 0.1698, 0.5548], ["O", 0.5572, 0.4766, 0.485], ["O", 0.7331, 0.2398, 0.4877], ["O", 0.6356, 0.3664, 0.5631], ["O", 0.6029, 0.8598, 0.7668], ["O", 0.7245, 0.709, 0.4871], ["O", 0.9881, 0.7924, 0.9511], ["La", 0.8285, 0.6073, 0.6275], ["Al", 0.0942, 0.6241, 0.7154], ["O", 0.8773, 0.9593, 0.7545], ["O", 0.9266, 0.5619, 0.9094], ["Al", 0.8478, 0.4341, 0.9262], ["O", 0.5685, 0.3627, 0.8824], ["O", 0.8924, 0.3943, 0.4642], ["Al", 0.305, 0.5527, 0.5988], ["O", 0.2514, 0.7169, 0.4911], ["La", 0.8052, 0.1969, 0.6261], ["La", 0.3534, 0.8667, 0.7204], ["La", 0.321, 0.9121, 0.9009], ["O", 0.1479, 0.8187, 0.5557], ["Al", 0.6063, 0.7082, 0.7538], ["La", 0.25, 0.2484, 0.9258], ["O", 0.3808, 0.8862, 0.4573], ["La", 0.5782, 0.3032, 0.7158], ["O", 0.0647, 0.3396, 0.5641], ["Al", 0.3667, 0.1299, 0.5832], ["O", 0.3741, 0.1201, 0.8869], ["O", 0.1694, 0.3914, 0.8797], ["O", 0.3686, 0.364, 0.4602], ["O", 0.2898, 0.1757, 0.6275], ["Al", 0.3356, 0.3035, 0.6553], ["La", 0.0778, 0.1424, 0.543], ["La", 0.8562, 0.5731, 0.7536], ["La", 0.3445, 0.8882, 0.529], ["O", 0.6857, 0.1678, 0.6792], ["O", 0.528, 0.8459, 0.6753], ["Al", 0.0023, 0.8946, 0.73], ["O", 0.4541, 0.2834, 0.9517], ["O", 0.2217, 0.2608, 0.7785], ["La", 0.5954, 0.8798, 0.6046], ["Al", 0.8771, 0.218, 0.8528], ["O", 0.4808, 0.0275, 0.5846], ["Al", 0.1293, 0.6735, 0.5215], ["O", 0.0504, 0.1986, 0.9477], ["O", 0.7191, 0.4959, 0.9511], ["O", 0.693, 0.6605, 0.7116], ["O", 0.8928, 0.0704, 0.8683], ["O", 0.2665, 0.7043, 0.8878], ["La", 0.1494, 0.7719, 0.6275], ["Al", 0.8354, 0.7223, 0.5245], ["La", 0.7796, 0.745, 0.9387], ["O", 0.0058, 0.9867, 0.5016], ["La", 0.7665, 0.0327, 0.5056], ["O", 0.5736, 0.0443, 0.831], ["O", 0.8625, 0.4048, 0.6175], ["Al", 0.3507, 0.6781, 0.8432], ["O", 0.1721, 0.2407, 0.4855], ["O", 0.051, 0.5006, 0.7451], ["O", 0.3632, 0.4483, 0.7349], ["O", 0.2502, 0.9168, 0.6635], ["O", 0.9857, 0.7366, 0.5151], ["O", 0.3828, 0.8706, 0.9744], ["La", 0.6936, 0.9668, 0.7075], ["Al", 0.3319, 0.5872, 0.7542], ["La", 0.1415, 0.5742, 0.9162], ["O", 0.807, 0.5945, 0.5546], ["O", 0.7361, 0.2119, 0.8291], ["O", 0.1558, 0.9856, 0.8669], ["O", 0.9634, 0.2077, 0.6737], ["O", 0.5449, 0.2923, 0.7882], ["O", 0.7186, 0.6017, 0.8752], ["Al", 0.9987, 0.8775, 0.545], ["O", 0.8276, 0.8666, 0.5474], ["Al", 0.616, 0.1608, 0.7995], ["O", 0.6339, 0.6623, 0.6162], ["La", 0.8461, 0.3774, 0.538], ["La", 0.7928, 0.9334, 0.8268], ["Al", 0.6146, 0.6805, 0.846], ["La", 0.5655, 0.1699, 0.9005], ["La", 0.5088, 0.5037, 0.9284], ["O", 0.4153, 0.2665, 0.5613], ["O", 0.2968, 0.4692, 0.9525], ["O", 0.6879, 0.1176, 0.755], ["O", 0.2647, 0.0681, 0.5495], ["La", 0.0653, 0.3919, 0.6399], ["O", 0.8397, 0.9017, 0.453], ["O", 0.5729, 0.6993, 0.9543], ["O", 0.6631, 0.6293, 0.796], ["La", 0.5354, 0.2665, 0.4994], ["O", 0.3894, 0.8255, 0.8306], ["O", 0.774, 0.3809, 0.7482], ["O", 0.4838, 0.6076, 0.8592], ["Al", 0.8709, 0.6251, 0.8626], ["O", 0.9378, 0.7674, 0.6151], ["O", 0.875, 0.7802, 0.8657], ["O", 0.2126, 0.0224, 0.9511], ["O", 0.7739, 0.9699, 0.6362], ["Al", 0.5068, 0.913, 0.8096], ["O", 0.6243, 0.1257, 0.9725]]}, "structure_after_r2scan": {"lattice_angstrom": [[11.336, 0.0, 0.0], [0.0, 11.336, 0.0], [0.0, 0.0, 32.389]], "sites_fractional": [["Ga", 0.9796, 0.9659, 0.4425], ["Ga", 0.2453, 0.2644, 0.4359], ["Ga", 0.9984, 0.4959, 0.4424], ["Ga", 0.2741, 0.7672, 0.4374], ["Ga", 0.4871, 0.9897, 0.4369], ["Ga", 0.784, 0.2903, 0.436], ["Ga", 0.4733, 0.4734, 0.4346], ["Ga", 0.7547, 0.7666, 0.4344], ["As", 0.1202, 0.3835, 0.3926], ["As", 0.37, 0.1282, 0.3953], ["As", 0.1232, 0.871, 0.3967], ["As", 0.3757, 0.6245, 0.3941], ["As", 0.6251, 0.3736, 0.3924], ["As", 0.8852, 0.1291, 0.3981], ["As", 0.6183, 0.8767, 0.3919], ["As", 0.8786, 0.6272, 0.3966], ["Ga", 0.0012, 0.2508, 0.3503], ["Ga", 0.2472, 0.0004, 0.3515], ["Ga", 0.9993, 0.7484, 0.3507], ["Ga", 0.2493, 0.5017, 0.3496], ["Ga", 0.4993, 0.2472, 0.3498], ["Ga", 0.7531, 0.0051, 0.3521], ["Ga", 0.4996, 0.7486, 0.3492], ["Ga", 0.752, 0.5037, 0.3508], ["As", 0.125, 0.125, 0.3063], ["As", 0.375, 0.375, 0.3063], ["As", 0.125, 0.625, 0.3063], ["As", 0.375, 0.875, 0.3063], ["As", 0.625, 0.125, 0.3063], ["As", 0.875, 0.375, 0.3063], ["As", 0.625, 0.625, 0.3063], ["As", 0.875, 0.875, 0.3063], ["Ga", 0.0, 0.0, 0.2625], ["Ga", 0.25, 0.25, 0.2625], ["Ga", 0.0, 0.5, 0.2625], ["Ga", 0.25, 0.75, 0.2625], ["Ga", 0.5, 0.0, 0.2625], ["Ga", 0.75, 0.25, 0.2625], ["Ga", 0.5, 0.5, 0.2625], ["Ga", 0.75, 0.75, 0.2625], ["As", 0.125, 0.375, 0.2188], ["As", 0.375, 0.125, 0.2188], ["As", 0.125, 0.875, 0.2188], ["As", 0.375, 0.625, 0.2188], ["As", 0.625, 0.375, 0.2188], ["As", 0.875, 0.125, 0.2188], ["As", 0.625, 0.875, 0.2188], ["As", 0.875, 0.625, 0.2188], ["Ga", 0.0, 0.25, 0.175], ["Ga", 0.25, 0.0, 0.175], ["Ga", 0.0, 0.75, 0.175], ["Ga", 0.25, 0.5, 0.175], ["Ga", 0.5, 0.25, 0.175], ["Ga", 0.75, 0.0, 0.175], ["Ga", 0.5, 0.75, 0.175], ["Ga", 0.75, 0.5, 0.175], ["As", 0.125, 0.125, 0.1313], ["As", 0.375, 0.375, 0.1313], ["As", 0.125, 0.625, 0.1313], ["As", 0.375, 0.875, 0.1313], ["As", 0.625, 0.125, 0.1313], ["As", 0.875, 0.375, 0.1313], ["As", 0.625, 0.625, 0.1313], ["As", 0.875, 0.875, 0.1313], ["Ga", 0.9986, 0.002, 0.0864], ["Ga", 0.2505, 0.2474, 0.087], ["Ga", 0.001, 0.4988, 0.0862], ["Ga", 0.2535, 0.7468, 0.0882], ["Ga", 0.5002, 0.9994, 0.0873], ["Ga", 0.7541, 0.2447, 0.0875], ["Ga", 0.5018, 0.4998, 0.0877], ["Ga", 0.7479, 0.7514, 0.0864], ["As", 0.1256, 0.3687, 0.0424], ["As", 0.3729, 0.1194, 0.0426], ["As", 0.129, 0.8736, 0.0458], ["As", 0.3848, 0.6291, 0.0434], ["As", 0.6231, 0.366, 0.0451], ["As", 0.8739, 0.1239, 0.0394], ["As", 0.6246, 0.8789, 0.042], ["As", 0.8728, 0.6269, 0.0414], ["Ga", 0.9875, 0.262, 0.9953], ["Ga", 0.2696, 0.9702, 1.0], ["Ga", 0.0264, 0.7375, 0.0013], ["Ga", 0.2437, 0.5138, 0.0049], ["Ga", 0.515, 0.2274, 0.0006], ["Ga", 0.7261, 0.0187, 0.9951], ["Ga", 0.4879, 0.7713, 0.9964], ["Ga", 0.7678, 0.4686, 0.0046], ["La", 0.2127, 0.4082, 0.5228], ["La", 0.6585, 0.4166, 0.8262], ["La", 0.2005, 0.0716, 0.8035], ["O", 0.9951, 0.9827, 0.59], ["La", 0.9979, 0.9991, 0.9235], ["O", 0.4112, 0.5029, 0.5677], ["O", 0.4955, 0.787, 0.5483], ["O", 0.5517, 0.0554, 0.4839], ["O", 0.1781, 0.3082, 0.6879], ["La", 0.8647, 0.2098, 0.7484], ["O", 0.2495, 0.4243, 0.6224], ["O", 0.8887, 0.3823, 0.9757], ["O", 0.3756, 0.9955, 0.7764], ["O", 0.1734, 0.5905, 0.5644], ["O", 0.4689, 0.3715, 0.6422], ["O", 0.9769, 0.7438, 0.7333], ["O", 0.9719, 0.9309, 0.6748], ["O", 0.9689, 0.2453, 0.8119], ["O", 0.1279, 0.6179, 0.9873], ["O", 0.2196, 0.6806, 0.7208], ["O", 0.0837, 0.5373, 0.489], ["Al", 0.2725, 0.318, 0.732], ["La", 0.0956, 0.4188, 0.8121], ["Al", 0.8998, 0.9139, 0.6263], ["O", 0.4414, 0.6754, 0.7413], ["Al", 0.4851, 0.3748, 0.5877], ["O", 0.6053, 0.8343, 0.8483], ["La", 0.4875, 0.6193, 0.6677], ["O", 0.7844, 0.9432, 0.9496], ["O", 0.3738, 0.2311, 0.7027], ["La", 0.5783, 0.6072, 0.5361], ["La", 0.1277, 0.089, 0.6737], ["O", 0.3253, 0.6714, 0.6292], ["O", 0.1066, 0.9882, 0.7432], ["O", 0.2647, 0.5926, 0.8041], ["O", 0.8874, 0.5322, 0.8198], ["O", 0.0336, 0.5944, 0.6638], ["O", 0.8216, 0.3281, 0.8857], ["O", 0.8412, 0.1701, 0.554], ["O", 0.5518, 0.4767, 0.4835], ["O", 0.7231, 0.2402, 0.486], ["O", 0.6216, 0.3695, 0.562], ["O", 0.5819, 0.863, 0.7658], ["O", 0.7154, 0.7083, 0.4854], ["O", 0.9815, 0.791, 0.9506], ["La", 0.8108, 0.6087, 0.6265], ["Al", 0.0744, 0.6303, 0.7157], ["O", 0.8545, 0.964, 0.7537], ["O", 0.9123, 0.5567, 0.9074], ["Al", 0.8356, 0.4287, 0.9255], ["O", 0.5567, 0.3606, 0.8811], ["O", 0.8844, 0.3952, 0.4628], ["Al", 0.2916, 0.5539, 0.5972], ["O", 0.2406, 0.7203, 0.4897], ["La", 0.79, 0.1942, 0.6249], ["La", 0.3414, 0.8701, 0.7198], ["La", 0.3061, 0.9154, 0.9004], ["O", 0.1363, 0.8197, 0.5549], ["Al", 0.5875, 0.7113, 0.7533], ["La", 0.2425, 0.2542, 0.9261], ["O", 0.373, 0.8877, 0.4555], ["La", 0.5627, 0.2963, 0.7134], ["O", 0.0481, 0.3405, 0.5624], ["Al", 0.3503, 0.1298, 0.5822], ["O", 0.3693, 0.1189, 0.8921], ["O", 0.157, 0.3948, 0.8797], ["O", 0.3619, 0.3654, 0.4587], ["O", 0.2708, 0.1783, 0.6255], ["Al", 0.3172, 0.3063, 0.6536], ["La", 0.065, 0.1432, 0.5419], ["La", 0.8368, 0.573, 0.7523], ["La", 0.3338, 0.8904, 0.5276], ["O", 0.6533, 0.1604, 0.672], ["O", 0.5126, 0.8477, 0.676], ["Al", 0.9796, 0.8996, 0.729], ["O", 0.4518, 0.2899, 0.9532], ["O", 0.2064, 0.2692, 0.7772], ["La", 0.5734, 0.8765, 0.6056], ["Al", 0.8644, 0.2155, 0.8517], ["O", 0.4587, 0.0221, 0.5838], ["Al", 0.1192, 0.6764, 0.5204], ["O", 0.045, 0.2013, 0.9477], ["O", 0.71, 0.4929, 0.9512], ["O", 0.6747, 0.6612, 0.7114], ["O", 0.8705, 0.0697, 0.8695], ["O", 0.2445, 0.7084, 0.8859], ["La", 0.1354, 0.7709, 0.6273], ["Al", 0.8254, 0.7226, 0.5231], ["La", 0.7709, 0.7439, 0.9385], ["O", 0.9967, 0.9871, 0.5003], ["La", 0.7559, 0.0323, 0.5044], ["O", 0.5631, 0.0479, 0.8297], ["O", 0.8462, 0.4063, 0.6167], ["Al", 0.3329, 0.68, 0.8425], ["O", 0.1624, 0.2421, 0.4842], ["O", 0.0348, 0.5067, 0.7457], ["O", 0.344, 0.4554, 0.7309], ["O", 0.2309, 0.9172, 0.6636], ["O", 0.9753, 0.7372, 0.5134], ["O", 0.3776, 0.8714, 0.9736], ["La", 0.6767, 0.9674, 0.7053], ["Al", 0.3124, 0.5917, 0.7528], ["La", 0.1275, 0.5764, 0.9169], ["O", 0.7941, 0.5961, 0.5535], ["O", 0.7358, 0.2128, 0.8203], ["O", 0.1423, 0.9969, 0.867], ["O", 0.9449, 0.2077, 0.6733], ["O", 0.5314, 0.2953, 0.7871], ["O", 0.6984, 0.6003, 0.8752], ["Al", 0.9875, 0.878, 0.5438], ["O", 0.8176, 0.8672, 0.5453], ["Al", 0.6026, 0.1629, 0.7972], ["O", 0.6144, 0.657, 0.6161], ["La", 0.8338, 0.379, 0.5374], ["La", 0.7774, 0.9302, 0.8272], ["Al", 0.5956, 0.6826, 0.8463], ["La", 0.5584, 0.1707, 0.9023], ["La", 0.5012, 0.5044, 0.9279], ["O", 0.4043, 0.2643, 0.5607], ["O", 0.2882, 0.4705, 0.9517], ["O", 0.6609, 0.1244, 0.7497], ["O", 0.251, 0.0697, 0.5471], ["La", 0.0479, 0.3955, 0.6394], ["O", 0.8322, 0.9032, 0.4508], ["O", 0.5676, 0.6995, 0.9543], ["O", 0.6433, 0.6323, 0.7958], ["La", 0.5253, 0.2672, 0.4989], ["O", 0.3762, 0.826, 0.8301], ["O", 0.7596, 0.3812, 0.7434], ["O", 0.4649, 0.6099, 0.8598], ["Al", 0.8503, 0.6189, 0.8617], ["O", 0.9247, 0.7666, 0.6128], ["O", 0.8586, 0.7735, 0.864], ["O", 0.1968, 0.016, 0.9522], ["O", 0.7564, 0.9648, 0.6335], ["Al", 0.4898, 0.9179, 0.8091], ["O", 0.6203, 0.1266, 0.9737]]}, "definitions": "The barrier for holes is the channel's valence edge less the insulator's, and that for electrons is the insulator's conduction edge less the channel's. By our own rule, the glass's valence edge passes over one filled level for every 20 anions, which in oxides usually puts it 0.2 to 0.7 eV under the highest, and with nitrogen can put it further. Its conduction edge passes over up to as many empty levels that are spread over fewer than ten atoms.", "run_times": ["r²SCAN and HSE06 on the channel's crystal in our DFT code (8 atoms): 46 s on 16 vCPUs (Intel Xeon).", "melt, quench and vibrations of the glass with PET-MAD, 6 runs (100 atoms): 806 to 864 s each on 4 vCPUs (Intel Xeon).", "r²SCAN relaxation of the glass in our DFT code, 6 runs (100 atoms): 93 to 363 s each on 16 vCPUs (AMD EPYC, Intel Xeon).", "levels of the glass in our DFT code, once with HSE06 and twice with dielectric-dependent PBE0, 6 runs (100 atoms): 216 to 385 s each on 16 vCPUs (AMD EPYC).", "melt and quench of the insulator on the channel with PET-MAD, 10 runs (225 atoms): 512 to 1,559 s each on 16 vCPUs (AMD EPYC, Intel Xeon).", "r²SCAN relaxation of the stack in our DFT code, 10 runs (225 atoms): 307 to 963 s each on 16 vCPUs (AMD EPYC, Intel Xeon)."]}